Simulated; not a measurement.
{"property": "binding energies and charge levels of a defect pair", "host": "zinc-blende GaAs", "formula": "GaAs", "space_group": "F-43m", "defect": "Zn on a site of Ga next to a vacancy of Ga", "symbol": "Zn_Ga–v_Ga", "method": "The defects' values and the gaps are calculated by DFT, and not measured. The main ones are the hybrid HSE06's, with r²SCAN's beside them where those were obtained. The program is the DFT code, a plane-wave PAW code, at 420 eV, with one mean-value k-point in each supercell. In every functional the cell is held at r²SCAN's lattice, and the host's sites and the distances between them are r²SCAN's. At each charge r²SCAN relaxed many starts in the small cell (sites, bonds made or broken, spins and random moves), and the best of those in the main cell. HSE06 then relaxed the best few at the charges that might be stable, with further starts where a carrier might settle on one atom. In the main cell the lowest states' energies add r²SCAN's change from that k-point to a 2×2×2 mesh. Charged cells have Kumagai and Oba's correction (Phys. Rev. B 89, 195205), by our own code, with the static permittivity. Band edges are the perfect crystal's in the same functional, a hybrid's from a coarse mesh plus r²SCAN's change to a fine one, and they aren't shifted to the measured gap. As a check of the size, r²SCAN's lowest structures were relaxed again in the large cell. There is no spin–orbit coupling, dispersion term or vibrational energy. Each run's spin is collinear and fixed. Open shells with no net spin were tried only on dangling bonds in a covalent crystal, or where some moments had turned over by themselves. Holes on separate anions were mostly tried only with parallel spins, so their net spin is undecided.", "known_error": "Against 60 measured levels of pairs, most of them in Si and none a deep one in an oxide, this method's HSE06 missed by 0.09 eV on average and by at most 0.42, so close levels or spins may be in the wrong order, and 14 of the 60 came out metastable or at or beyond a band's edge. Against 18 measured binding energies HSE06 missed by 0.21 eV on average and by at most 0.74, nearly always binding too strongly. Other functionals' values weren't checked against measurements. Levels in wide-gap oxides and nitrides are probably less sure, since they move with the share of exact exchange. The large cell moved about 95% of r²SCAN's levels and bindings by 0.09 eV or less, though it tends to move a layered host's further. Searching 61 defects again, with three times the random moves, found a lower state in HSE06 for 5 of them, by 0.2 to 0.5 eV, and at 7 of 183 stable charges.", "definitions": "The two parts are nearest neighbours of their kinds of site, and an interstitial lies beside its partner or on an atom beside it. A binding energy is the separate parts' energy less the pair's, so it's positive where they attract. At a fixed charge the parts share it in the cheapest way that their counted states allow, which may leave a hole (h⁺) or an electron (e⁻) to the crystal. At a given Fermi level each has its own stable charge, and electrons come and go at that level. A neutral defect is the lowest of its neutral state and its charged ones with their carriers given to the crystal, at the band's edge or self-trapped. Each charge has the lowest sites, shape and spin that were found for it, so a level may join states on unlike sites. Levels are thermodynamic. Stable charges, structures and unlabelled values are HSE06's. A level at or just beyond an edge is of a localised state, and may lie inside the real gap, above all where HSE06's is too narrow. Another functional's values are for the same charges, from its own valence band, and may lie outside its own gap. They're left out where no such state was obtained in it, or its lowest isn't counted. A state isn't counted if a carrier has over 30% of its weight spread on the far half of the atoms, so shallow, hydrogen-like levels are missing, and such a donor or acceptor shows as charged across the gap. Nor is one in which the host breaks down at an extreme charge, by joining its anions with more holes than the parts bring or by further atoms leaving their sites, though most that have a milder charge's shape do count, as do most pairs with v_O at +2. Such states weren't searched in full. A state's energy is its cell's less the perfect cell's, with its electrons exchanged at the valence band's top and no reservoir for its atoms. Its nearest atoms are in Å from its middle. An atom's moment is the spin in its share of the cell, which can be a neighbour's dangling bond's. A small v is a vacancy.", "notes_with_values_in_HSE06_unless_they_name_another_method": ["Some of these results are doubtful; see the notes after them."], "band_gap_eV": {"HSE06": 1.35, "r2SCAN": 0.96}, "binding_energies": {"at_fixed_charge": [{"reaction": "Zn_Ga(-1) + v_Ga(0) + h⁺ → Zn_Ga–v_Ga(0)", "doubt": "Undecided, since in HSE06 it would move by +1.1 eV with the rearranged states that aren't counted.", "binding_eV": {"HSE06": 0.43}}, {"reaction": "Zn_Ga(-1) + v_Ga(0) → Zn_Ga–v_Ga(-1)", "binding_eV": {"HSE06": 0.13}}, {"reaction": "Zn_Ga(-1) + v_Ga(-1) → Zn_Ga–v_Ga(-2)", "binding_eV": {"HSE06": -0.09, "r2SCAN": -0.2, "r2SCAN_in_the_large_cell": -0.2}}, {"reaction": "Zn_Ga(-1) + v_Ga(-2) → Zn_Ga–v_Ga(-3)", "binding_eV": {"HSE06": -0.35, "r2SCAN": -0.36, "r2SCAN_in_the_large_cell": -0.37}}, {"reaction": "Zn_Ga(-1) + v_Ga(-3) → Zn_Ga–v_Ga(-4)", "binding_eV": {"HSE06": -0.84, "r2SCAN": -0.82, "r2SCAN_in_the_large_cell": -0.82}}], "by_fermi_level_in_HSE06": [{"fermi_level": "the valence band's top", "reaction": "Zn_Ga(-1) + v_Ga(0) → Zn_Ga–v_Ga(0) + e⁻", "doubt": "Undecided, since in HSE06 it would move by +1.3 eV with the rearranged states that aren't counted.", "binding_eV": {"HSE06": 0.43}}, {"fermi_level": "mid-gap", "reaction": "Zn_Ga(-1) + v_Ga(-2) → Zn_Ga–v_Ga(-2) + e⁻", "doubt": "Undecided, since in HSE06 it would move by +0.5 eV with the rearranged states that aren't counted.", "binding_eV": {"HSE06": -0.3}}, {"fermi_level": "the conduction band's bottom", "reaction": "Zn_Ga(-1) + v_Ga(-3) → Zn_Ga–v_Ga(-4)", "binding_eV": {"HSE06": -0.84}}], "between_neutral_defects_in_HSE06": {"doubt": "Undecided, since in HSE06 it would move by +1.1 eV with the rearranged states that aren't counted.", "binding_eV": {"HSE06": 0.43}, "with_their_carriers_in_the_crystal": ["Zn_Ga(-1)"]}, "further_apart_in_r2SCAN": {"charge": -4, "about": "Some pairings beyond nearest neighbours, on the nearest pair's kinds of site, each relaxed once at its spin, with no search. A negative energy means that it's bound more strongly.", "pairings": [{"sites_apart_Å": 5.67, "energy_above_the_nearest_pair_eV": {"r2SCAN": -0.25}}]}}, "stable_charges_in_HSE06": [0, -1, -2, -3, -4], "charge_transition_levels": [{"transition": "(0/-1)", "above_valence_band_eV": {"HSE06": 0.31, "r2SCAN": 0.12}, "below_conduction_band_in_HSE06_eV": 1.04}, {"transition": "(-1/-2)", "above_valence_band_eV": {"HSE06": 0.49, "r2SCAN": 0.27, "r2SCAN_in_the_large_cell": 0.29}, "below_conduction_band_in_HSE06_eV": 0.86}, {"transition": "(-2/-3)", "above_valence_band_eV": {"HSE06": 0.72, "r2SCAN": 0.52, "r2SCAN_in_the_large_cell": 0.5}, "below_conduction_band_in_HSE06_eV": 0.63}, {"transition": "(-3/-4)", "above_valence_band_eV": {"HSE06": 1.19, "r2SCAN": 1.0, "r2SCAN_in_the_large_cell": 1.0}, "below_conduction_band_in_HSE06_eV": 0.16}], "parts_alone": {"Zn_Ga": {"stable_charges_in_HSE06": [-1], "charge_transition_levels": []}, "v_Ga": {"stable_charges_in_HSE06": [0, -1, -2, -3], "charge_transition_levels": [{"transition": "(0/-1)", "above_valence_band_eV": {"HSE06": 0.27}, "below_conduction_band_in_HSE06_eV": 1.08}, {"transition": "(-1/-2)", "above_valence_band_eV": {"HSE06": 0.46, "r2SCAN": 0.35, "r2SCAN_in_the_large_cell": 0.33}, "below_conduction_band_in_HSE06_eV": 0.89}, {"transition": "(-2/-3)", "above_valence_band_eV": {"HSE06": 0.69, "r2SCAN": 0.54, "r2SCAN_in_the_large_cell": 0.55}, "below_conduction_band_in_HSE06_eV": 0.66}]}}, "states": [{"method": "HSE06, with r²SCAN's change to the finer mesh in its energy", "charge": 0, "stable_for_fermi_levels_eV": [0.0, 0.31], "net_spin_μB": 2, "structure": "One As lies between the sites, with 3 As at 2.57 to 3.26 Å and 2 Ga at 2.65 Å. One Zn lies 0.40 Å from a 4-fold site of Ga, with 3 As at 2.39 Å. A 4-fold site of As is empty, 1.19 Å from the As and 2.85 Å from the Zn. A 4-fold site of Ga is empty, 1.39 Å from the As and 4.33 Å from the Zn. The two empty sites are 2.45 Å apart. Those two atoms are 3.71 Å apart. Its largest moments, in μB, are 0.48 on As, 0.43 on As and 0.18 on As.", "energy_eV": {"HSE06": 4252.785}, "of_which_Kumagai_Oba_correction_eV": 0, "nearest_atoms": ["As 0.65 -0.53 -0.67", "Zn -1.78 0.81 1.79", "As 2.46 -0.96 -2.45", "Ga 1.35 -2.12 1.34", "Ga -1.34 -2.13 -1.35", "As -0.10 2.00 2.99", "As -2.99 1.99 0.11", "As 2.63 1.95 0.13", "As -2.99 -0.87 2.99", "As -0.14 1.95 -2.63"], "next_state_found": {"method": "HSE06, with r²SCAN's change to the finer mesh in its energy", "higher_by_eV": {"HSE06": 0.22}, "net_spin_μB": 0, "structure": "One As lies between the sites, with 2 Ga at 2.59 to 2.61 Å and 3 As at 2.64 to 3.27 Å. One Zn lies 0.38 Å from a 4-fold site of Ga, with 3 As at 2.39 to 2.40 Å. A 4-fold site of As is empty, 1.08 Å from the As and 2.84 Å from the Zn. A 4-fold site of Ga is empty, 1.47 Å from the As and 4.31 Å from the Zn. The two empty sites are 2.45 Å apart. Those two atoms are 3.60 Å apart."}}, {"method": "HSE06, with r²SCAN's change to the finer mesh in its energy", "charge": -1, "stable_for_fermi_levels_eV": [0.31, 0.49], "net_spin_μB": 1, "structure": "One As lies between the sites, with 2 Ga at 2.54 to 2.63 Å and 3 As at 2.61 to 3.26 Å. One Zn lies 0.37 Å from a 4-fold site of Ga, with 3 As at 2.39 to 2.41 Å. A 4-fold site of As is empty, 1.08 Å from the As and 2.82 Å from the Zn. A 4-fold site of Ga is empty, 1.51 Å from the As and 4.29 Å from the Zn. The two empty sites are 2.45 Å apart. Those two atoms are 3.61 Å apart. Its largest moments, in μB, are 0.38 on As and 0.12 on As.", "energy_eV": {"HSE06": 4253.09}, "of_which_Kumagai_Oba_correction_eV": 0.154, "nearest_atoms": ["As 0.65 -0.58 -0.55", "Zn -1.77 0.83 1.73", "As 0.01 1.88 -2.59", "As 2.43 -0.94 -2.43", "Ga -1.34 -2.10 -1.35", "Ga 1.35 -2.15 1.32", "As 2.59 1.91 0.10", "As -2.97 2.03 0.04", "As -0.10 2.01 2.96", "As -2.98 -0.85 2.95"], "next_state_found": {"method": "HSE06, with r²SCAN's change to the finer mesh in its energy", "higher_by_eV": {"HSE06": 0.12}, "net_spin_μB": 3, "structure": "One Zn lies on a 4-fold site of Ga, with 4 As at 2.43 to 2.47 Å. A 4-fold site of Ga is empty, 3.98 Å from the Zn. Its largest moments, in μB, are 0.63 on As, 0.44 on As, 0.43 on As and 0.31 on As."}}, {"method": "HSE06, with r²SCAN's change to the finer mesh in its energy", "charge": -2, "stable_for_fermi_levels_eV": [0.49, 0.72], "net_spin_μB": 0, "structure": "One Zn lies 0.32 Å from a 4-fold site of Ga, with 3 As at 2.39 to 2.42 Å. A 4-fold site of Ga is empty, 4.23 Å from the Zn. Of the host's other atoms, these have drawn together: As–As from 4.01 to 2.68 Å.", "energy_eV": {"HSE06": 4253.576}, "of_which_Kumagai_Oba_correction_eV": 0.466, "nearest_atoms": ["Zn -0.12 1.49 1.49", "As 1.35 -0.68 -0.70", "As 1.61 -2.57 -2.58", "As -1.17 -0.22 -2.78", "As -1.19 -2.79 -0.22", "As -1.32 -0.16 2.74", "As -1.32 2.74 -0.16", "As 1.55 2.74 2.73"], "next_state_found": {"method": "HSE06, with r²SCAN's change to the finer mesh in its energy", "higher_by_eV": {"HSE06": 0.08}, "net_spin_μB": 2, "structure": "One Zn lies on a 4-fold site of Ga, with 4 As at 2.44 to 2.46 Å. A 4-fold site of Ga is empty, 3.98 Å from the Zn. Its largest moments, in μB, are 0.61 on As, 0.30 on As and 0.28 on As."}}, {"method": "HSE06, with r²SCAN's change to the finer mesh in its energy", "charge": -3, "stable_for_fermi_levels_eV": [0.72, 1.19], "net_spin_μB": 1, "structure": "One Zn lies on a 4-fold site of Ga, with 4 As at 2.43 to 2.48 Å. A 4-fold site of Ga is empty, 3.96 Å from the Zn. Its largest moments, in μB, are 0.60 on As.", "energy_eV": {"HSE06": 4254.298}, "of_which_Kumagai_Oba_correction_eV": 0.947, "nearest_atoms": ["Zn -0.03 1.40 1.40", "As 1.32 -2.61 -2.63", "As -1.21 -0.13 -2.62", "As -1.22 -2.62 -0.12", "As 1.43 0.01 0.00", "As -1.41 -0.01 2.83", "As -1.41 2.83 -0.01", "As 1.43 2.81 2.81"]}, {"method": "HSE06, with r²SCAN's change to the finer mesh in its energy", "charge": -4, "stable_for_fermi_levels_eV": [1.19, 1.35], "net_spin_μB": 0, "structure": "One Zn lies on a 4-fold site of Ga, with 4 As at 2.42 to 2.48 Å. A 4-fold site of Ga is empty, 3.85 Å from the Zn.", "energy_eV": {"HSE06": 4255.487}, "of_which_Kumagai_Oba_correction_eV": 1.596, "nearest_atoms": ["Zn 1.36 -1.36 -0.05", "As -2.59 2.59 -1.17", "As -0.14 0.15 -1.21", "As -2.62 0.10 1.31", "As -0.10 2.62 1.31", "As 2.85 -2.85 -1.35", "As 0.05 -2.83 1.45", "As 2.84 -0.05 1.45"]}], "search": {"charges_tried": [-6, -5, -4, -3, -2, -1, 0, 1, 2], "r2SCAN_relaxations_in_the_small_cell": 377, "r2SCAN_relaxations_in_the_main_cell": 80, "HSE06_relaxations": 19}, "host_crystal": {"lattice": "relaxed in r²SCAN", "primitive_cell_Å": ["2.8335 -2.8335 0.0000", "-2.8335 0.0000 -2.8333", "2.8335 2.8335 0.0000"], "atoms_Å": ["Ga 0.0000 0.0000 0.0000", "As 1.4167 -1.4167 -1.4167"], "static_permittivity_in_r2SCAN_xx_yy_zz": [13.6, 13.6, 13.6], "supercells": {"small": {"atoms": 64, "nearest_image_Å": 11.3}, "main": {"atoms": 216, "nearest_image_Å": 17.0, "matrix": [[3, 6, 3], [3, 0, 3], [3, 0, -3]], "k_point": [0.23, -0.23, -0.25]}, "large": {"atoms": 440, "nearest_image_Å": 23.7}}}, "notes_on_the_results": {"notes_with_values_in_HSE06_unless_they_name_another_method": ["Zn_Ga–v_Ga(0) is metastable: in r²SCAN the same atoms are 0.83 eV lower as another defect, which isn't counted and wasn't itself searched. There: One As lies on a 4-fold site of Ga, with 3 As at 2.49 to 2.50 Å. One Zn lies 0.37 Å from a 4-fold site of Ga, with 3 As at 2.38 Å. A 4-fold site of As is empty, 2.29 Å from the As and 2.82 Å from the Zn. Those two atoms are 4.17 Å apart. Of the host's other atoms, these have drawn together: Ga–Ga from 4.01 to 2.87 Å.", "Zn_Ga–v_Ga(0) is metastable: in HSE06 the same atoms are 1.08 eV lower as another defect, which isn't counted and wasn't itself searched. There: One As lies on a 4-fold site of Ga, with 3 As at 2.47 to 2.49 Å. One Zn lies 0.36 Å from a 4-fold site of Ga, with 3 As at 2.39 Å. A 4-fold site of As is empty, 2.31 Å from the As and 2.81 Å from the Zn. Those two atoms are 4.18 Å apart. Of the host's other atoms, these have drawn together: Ga–Ga from 4.01 to 2.83 Å.", "Zn_Ga–v_Ga(0) has more of the host's atoms off their sites than at -4, so its further carriers may be held by the rearranged host as much as by the defect.", "Zn_Ga–v_Ga(-1) has more of the host's atoms off their sites than at -4, so its further carriers may be held by the rearranged host as much as by the defect.", "Zn_Ga–v_Ga(-2) has another spin within 0.1 eV, so its spin is undecided.", "In HSE06, for Fermi levels from 0.00 to 0.20 eV, the atoms of Zn_Ga–v_Ga are lowest at the charge +1, by up to 1.28 eV, with an atom on or near another's site. That is taken as another defect and isn't counted, so the charges that are given as stable there are only metastable. There: One As lies on a 4-fold site of Ga, with 3 As at 2.48 to 2.49 Å. One Zn lies 0.35 Å from a 4-fold site of Ga, with 3 As at 2.39 to 2.40 Å. A 4-fold site of As is empty, 2.25 Å from the As and 2.80 Å from the Zn. Those two atoms are 4.14 Å apart. Its largest moments, in μB, are 0.45 on Ga.", "In r²SCAN, at some Fermi levels, the atoms of Zn_Ga–v_Ga are lower as another defect of charge +2, which isn't counted. There: One As lies on a 4-fold site of Ga, with 3 As at 2.49 Å. One Zn lies 0.44 Å from a 4-fold site of Ga, with 3 As at 2.37 Å. A 4-fold site of As is empty, 2.26 Å from the As and 2.89 Å from the Zn. Those two atoms are 4.22 Å apart.", "v_Ga(0) has another spin within 0.1 eV, so its spin is undecided.", "In r²SCAN, at some Fermi levels, the atoms of v_Ga are lower as another defect of charge +1, which isn't counted. There: One As lies on a 4-fold site of Ga, with 3 As at 2.49 Å. A 4-fold site of As is empty, 2.30 Å from the As."]}, "run_times": ["search of many r²SCAN relaxations, four at a time, in the small cell, 14 runs (63 to 64 atoms): 637 to 2,180 s each on 16 vCPUs (AMD EPYC).", "r²SCAN relaxation, in the main cell: 72 s on 32 vCPUs (AMD EPYC).", "r²SCAN relaxation, in the main cell, 79 runs: 7 to 27 s each on one H100.", "HSE06 band edges, in the primitive cell (2 atoms): 15 s on 32 vCPUs (AMD EPYC).", "r²SCAN band edges, in the primitive cell, 2 runs (2 atoms): 6 to 25 s each on 32 vCPUs (AMD EPYC).", "HSE06 relaxation, in the main cell, 20 runs: 16 to 143 s each on one H100.", "r²SCAN single point, in the main cell on 2×2×2 k-points: 273 s on 32 vCPUs (AMD EPYC).", "r²SCAN single point, in the main cell on 2×2×2 k-points, 23 runs: 11 to 25 s each on one H100.", "r²SCAN single point, in the main cell, 9 runs: 5 to 8 s each on one H100.", "r²SCAN relaxation, in the large cell, 6 runs: 14 to 50 s each on one H100."]}